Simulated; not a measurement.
{"formula": "InAl7N8", "space_group": "Cm", "property": "a dopant's or impurity's charge states, levels and formation energy", "of": {"defect": "interstitial Ni"}, "series": ["Guests between the atoms in InAl7N8 (Cm)", "Ni between the atoms in different crystals"], "results": {"r²SCAN": {"method": {"name": "r²SCAN supercell at one k-point, searched from several starting structures in PBEsol, corrected for its size, and set against HSE06's band edges, with the energies of the states that are stable or nearly so from a larger supercell of 128 atoms", "program": "VASP 6.6.1 for the supercells and the alignment of the band edges, and our DFT code for the host's permittivities, gap in HSE06 and competing phases, with our own scripts for the search, the relaxations and the size correction", "known_error": "As it's run here, against 10 measured levels of interstitials (all in Si or Ge), this method was 0.08 eV off on average, or 7% of the gap (18% at worst), where guessing mid-gap is 27% off. Any that it didn't find in the gap (2) count as at its edge. That passed our mark. The tests of the method as it's run here weren't blind: the calculation, and our rules for which values count, were refined after results on those cases had been seen, though nothing was fitted to them. Formation energies were checked only for 8 interstitial 3d metals in Si, and were 0.43 eV (16%) from measured ones on average, and mostly too low.", "formation_energies": "They are VASP's, all lowered by 0.02 eV, which is our DFT code's difference from it on single points at a charge of +1, each with its own elements. That is because VASP's PAW files here are lighter."}, "values": {"host_band_gap_in_HSE06_eV": 4.53, "stable_charges": [2, 1, 0], "transition_levels": [{"charges": "+2/+1", "above_valence_band_eV": 1.92, "below_conduction_band_eV": 2.61}, {"charges": "+1/0", "above_valence_band_eV": 2.67, "below_conduction_band_eV": 1.86}], "formation_energy_with_fermi_level_at_valence_band_top_eV": {"+4": 1.08, "+3": 0.66, "+2": 0.56, "+1": 2.48, "0": 5.14, "-1": 10.08, "-2": 14.94}, "formation_energy_with_fermi_level_in_mid_gap_eV": 4.74, "growth_for_these_energies": {"chemical_potentials_from_elements_at_0_K_eV": {"Ni": -0.6}, "in_equilibrium_with": ["the phases into which the crystal would decompose, in its place", "elemental In", "solid InN from the Materials Project", "solid Ni₃In₇ from the Materials Project"]}, "unpaired_electrons": {"+2": 2, "+1": 1, "0": 0}, "capture_of_a_carrier": {"charge_before": 2, "captures": "electron", "zero_phonon_line_eV": 2.61, "relaxation_energy_eV": 1.09, "mean_phonon_energy_meV": 57, "huang_rhys_factor": null, "classical_barrier_to_nonradiative_capture_eV": 0.52, "emission_peak_if_radiative_eV": 1.51, "emission_width_at_300_K_eV": 0.66}}, "bader_charges": {"method": "Bader's partition of r²SCAN's density in our DFT code, on VASP's structures and spins, in units of e. They are usually much smaller than formal charges.", "by_the_cell's_charge": {"+2": {"guest": 0.8, "nearest_neighbours": [{"element": "Al", "count": 3, "mean_charge": 2.5, "in_the_perfect_crystal": 2.5}, {"element": "N", "count": 6, "mean_charge": -2.25, "in_the_perfect_crystal": -2.38}]}, "+1": {"guest": 0.28, "nearest_neighbours": [{"element": "Al", "count": 1, "mean_charge": 2.48, "in_the_perfect_crystal": 2.5}, {"element": "N", "count": 3, "mean_charge": -2.18, "in_the_perfect_crystal": -2.34}]}, "0": {"guest": -0.4, "nearest_neighbours": [{"element": "Al", "count": 3, "mean_charge": 2.47, "in_the_perfect_crystal": 2.5}, {"element": "N", "count": 3, "mean_charge": -2.26, "in_the_perfect_crystal": -2.41}]}}}, "second_code": {"method": "Our DFT code repeated the stable states in r²SCAN as single points on VASP's structures and spins, with its own PAW files and its own energies of the elements. It then searched each for a lower electronic state, with the spin free and the atoms held. The structures, the band edges, any change in a larger supercell and any hydrogen-like estimate are taken from the first calculation, so those aren't checked.", "levels_above_valence_band": {"(+2/+1)": {"VASP_eV": 1.92, "dft_eV": 1.97, "difference_as_percent_of_the_gap": 1.1}, "(+1/0)": {"VASP_eV": 2.67, "dft_eV": 2.71, "difference_as_percent_of_the_gap": 0.8}}, "formation_energy_from_the_elements_in_mid_gap": {"VASP_eV": 4.16, "dft_eV": 4.14, "difference_as_percent": -0.4}, "search_by_charge": {"+2": "It found no state more than 0.05 eV lower.", "+1": "It found no state more than 0.05 eV lower.", "0": "It found no state more than 0.05 eV lower."}}, "g0w0": {"method": "Our DFT code ran G₀W₀ from r²SCAN, without spin–orbit coupling, on the host's own cell, with a k-mesh of 3×3×3, and on the defect's closed shells, with the supercell's 64 sites and one k-point. A closed shell's quasiparticle gives the level with the atoms held, and our own code corrects that for the cell's size, taking its charge as a point. VASP's energy of the relaxation that follows is added where an electron leaves, and subtracted where one arrives. A level that takes several electrons at once is the mean of its steps. These levels weren't converged in the cell's size or checked against measurements, and a d or f level can depend strongly on the functional from which G₀W₀ starts.", "host's_gap_eV": 5.17, "levels": {"(+1/0)": {"r²SCAN's_level_as_percent_of_HSE06's_gap": 59, "G₀W₀'s_level_above_its_valence_band_eV": 3.05, "as_percent_of_its_gap": 59, "steps": [{"from_charge": 0, "to_charge": 1, "G₀W₀'s_level_with_the_atoms_held_eV": 1.99, "r²SCAN's_relaxation_energy_eV": 1.17, "change_in_a_larger_supercell_eV": -0.11}]}}}}, "HSE06": {"method": {"name": "HSE06 supercell at one k-point, with the atoms relaxed from where r²SCAN left them after a search in PBEsol, and corrected for its size, with r²SCAN's changes of energy in a larger supercell of 128 atoms", "program": "Our DFT code, after the semilocal runs in VASP 6.6.1, with our own scripts for the search, the relaxations and the size correction", "known_error": "As it's run here, against 9 measured levels of interstitials (all in Si or Ge), this method was 0.13 eV off on average, or 12% of the gap (28% at worst), where guessing mid-gap is 26% off. Any that it didn't find in the gap (2) count as at its edge. That missed our pass mark, since it lacked over a fifth of the levels. It gave no value for 1 more. The tests of the method as it's run here weren't blind: the calculation, and our rules for which values count, were refined after results on those cases had been seen, though nothing was fitted to them."}, "values": {"host_band_gap_eV": 4.54, "stable_charges": [2, 1, 0], "transition_levels": [{"charges": "+2/+1", "above_valence_band_eV": 1.84, "below_conduction_band_eV": 2.7}, {"charges": "+1/0", "above_valence_band_eV": 2.99, "below_conduction_band_eV": 1.55}], "capture_of_a_carrier": {"charge_before": 2, "captures": "electron", "zero_phonon_line_eV": 2.7, "relaxation_energy_eV": 1.06, "mean_phonon_energy_meV": 63, "huang_rhys_factor": null, "classical_barrier_to_nonradiative_capture_eV": 0.63, "emission_peak_if_radiative_eV": 1.64, "emission_width_at_300_K_eV": 0.67}}}, "DD-RSH-CAM": {"method": {"name": "DD-RSH-CAM supercell at one k-point, with the atoms relaxed from where r²SCAN left them after a search in PBEsol, and corrected for its size, with r²SCAN's changes of energy in a larger supercell of 128 atoms", "program": "Our DFT code, after the semilocal runs in VASP 6.6.1, with our own scripts for the search, the relaxations and the size correction", "known_error": "As it's run here, against 9 measured levels of interstitials (all in Si or Ge), this method was 0.23 eV off on average, or 20% of the gap (54% at worst), and mostly too high, where guessing mid-gap is 26% off. Any that it didn't find in the gap (2) count as at its edge. That missed our pass mark, since it lacked over a fifth of the levels. It gave no value for 1 more. The tests of the method as it's run here weren't blind: the calculation, and our rules for which values count, were refined after results on those cases had been seen, though nothing was fitted to them."}, "values": {"host_band_gap_eV": 5.22, "stable_charges": [2, 1, 0], "transition_levels": [{"charges": "+2/+1", "above_valence_band_eV": 3.26, "below_conduction_band_eV": 1.96}, {"charges": "+1/0", "above_valence_band_eV": 4.91, "below_conduction_band_eV": 0.31}], "capture_of_a_carrier": {"charge_before": 1, "captures": "hole", "zero_phonon_line_eV": 3.26, "relaxation_energy_eV": 1.69, "mean_phonon_energy_meV": 51, "huang_rhys_factor": 33.3, "classical_barrier_to_nonradiative_capture_eV": 0.36, "emission_peak_if_radiative_eV": 1.57, "emission_width_at_300_K_eV": 0.79}}}}, "agreement": "The functionals r²SCAN, HSE06 and DD-RSH-CAM agree that this defect can turn positive (a donor level), and that it is stable at a charge of +2, +1 and 0. A level counts here however deep it is, and needn't dope the crystal. Of the levels that can be compared, (+1/0) differs most: r²SCAN, HSE06 and DD-RSH-CAM put it 59%, 66% and 94% of the way up their gaps, and differ by 35% of the gap. These results aren't independent: the hybrids start from r²SCAN's structures and spins, or from each other's, and try no other charge, and r²SCAN takes HSE06's band edges.", "formation_energy_from_the_elements_in_mid_gap": {"about": "The guest comes from its element at 0 K, and any atom that it replaces returns to its own, so no compound limits their chemical potentials. The Fermi level is in the middle of HSE06's gap, and each method has its own lowest charge there. The elements have r²SCAN's structures and magnetic orders in each method, but for weak moments and moves worth under 0.05 eV, and any change that r²SCAN found in a larger supercell is added in each. Unless it's noted otherwise, the r²SCAN and rev-vdW-DF2 values are VASP's, shifted by our DFT code's difference from it on single points in r²SCAN. The HSE06 value comes from the same code and supercells as its levels, with no dispersion forces. The rev-vdW-DF2 value comes from single points in VASP on r²SCAN's structures and spins, at each charge within 0.5 eV of the lowest in r²SCAN. HSE06's and rev-vdW-DF2's formation energies haven't been checked against measurements. The charge in mid-gap is +1 in r²SCAN, +1 in HSE06, 0 in rev-vdW-DF2. HSE06's value rests on elemental Ni, and a hybrid is poorly suited to a magnetic metal.", "r²SCAN": {"program": "VASP, shifted towards our DFT code", "charge": 1, "energy_eV": 4.14}, "HSE06": {"program": "our DFT code", "charge": 1, "energy_eV": 3.45, "by_charge_with_fermi_level_at_valence_band_top_eV": {"+2": -0.66, "+1": 1.18, "0": 4.17}}, "rev-vdW-DF2": {"program": "VASP, shifted towards our DFT code", "charge": 0, "energy_eV": 4.35}, "agreement": {"on_the_sign": "they agree", "spread_eV": 0.9, "spread_as_percent_of_the_mean_size": 23}}, "explaining_quantities": {"about": "These are for the first supercell, and the charges that came out stable, except those whose energy is only an estimate. Each functional relaxes from the last one's structure, and stops once it's predicted to gain under 8 meV more (16 in r²SCAN, after its first step), so distances may be a few hundredths of an Å off its own minimum, or still the last one's. One k-point can split bonds that should be equal, by as much as 6% for a soft centre in a narrow gap, and so a splitting of that size doesn't show a real distortion. A guest's move off its site may be false too. Orbitals are Kohn–Sham ones at the supercell's one k-point, which misses the band edges, and count from that functional's own valence-band top with no correction for the cell's charge, so they aren't transition levels. The nearest atoms needn't all be bonded.", "host_band_edges_on_r²SCAN's_structure_with_the_mean_potentials_aligned": {"r²SCAN": {"valence_band_top_eV": 0.0, "conduction_band_bottom_eV": 3.81}, "HSE06": {"valence_band_top_eV": -0.63, "conduction_band_bottom_eV": 3.9}}, "host_static_permittivity_in_r²SCAN_principal_values": [8.3, 8.3, 9.5], "r²SCAN": {"moments_and_shares": "within VASP's atomic spheres", "by_charge": {"+2": {"nearest_atoms_Å": {"N": [2.01, 2.14, 2.15, 2.19, 2.19, 2.4], "Al": [2.31, 2.31, 2.35]}, "largest_move_of_a_host_atom_Å": 0.83, "the_cell's_moment_μB": 2, "moment_on_the_guest_μB": 1.41, "highest_filled_orbital": {"eV": 0.05, "percent_on_the_guest": 31}, "lowest_empty_orbital": {"eV": 2.13, "percent_on_the_guest": 77}}, "+1": {"nearest_atoms_Å": {"N": [1.84, 2.11, 2.11], "Al": [2.09]}, "largest_move_of_a_host_atom_Å": 1.01, "the_cell's_moment_μB": 1, "moment_on_the_guest_μB": 0.82, "highest_filled_orbital": {"eV": 1.03, "percent_on_the_guest": 79}, "lowest_empty_orbital": {"eV": 2.58, "percent_on_the_guest": 83}}, "0": {"nearest_atoms_Å": {"N": [1.95, 1.97, 1.98], "Al": [2.18, 2.19, 2.21]}, "largest_move_of_a_host_atom_Å": 0.16, "the_cell's_moment_μB": 0, "highest_filled_orbital": {"eV": 1.82, "percent_on_the_guest": 79}, "lowest_empty_orbital": {"eV": 4.48, "percent_on_the_guest": 21}}}}, "HSE06": {"moments_and_shares": "Hirshfeld's and Voronoi's, in our DFT code", "by_charge": {"+2": {"nearest_atoms_Å": {"N": [2.01, 2.15, 2.15, 2.18, 2.18, 2.4], "Al": [2.32, 2.32, 2.38]}, "largest_move_of_a_host_atom_Å": 0.85, "the_cell's_moment_μB": 2, "moment_on_the_guest_μB": 1.53, "highest_filled_orbital": {"eV": -0.13, "percent_on_the_guest": 9}, "lowest_empty_orbital": {"eV": 3.66, "percent_on_the_guest": 68}}, "+1": {"nearest_atoms_Å": {"N": [1.85, 2.11, 2.11], "Al": [2.12]}, "largest_move_of_a_host_atom_Å": 1.03, "the_cell's_moment_μB": 1, "moment_on_the_guest_μB": 0.87, "highest_filled_orbital": {"eV": 0.7, "percent_on_the_guest": 49}, "lowest_empty_orbital": {"eV": 4.66, "percent_on_the_guest": 67}}, "0": {"nearest_atoms_Å": {"N": [1.94, 1.96, 1.97], "Al": [2.19, 2.19, 2.22]}, "largest_move_of_a_host_atom_Å": 0.16, "the_cell's_moment_μB": 0, "highest_filled_orbital": {"eV": 1.62, "percent_on_the_guest": 62}, "lowest_empty_orbital": {"eV": 5.37, "percent_on_the_guest": 7}}}}, "DD-RSH-CAM": {"moments_and_shares": "Hirshfeld's and Voronoi's, in our DFT code", "by_charge": {"+2": {"nearest_atoms_Å": {"N": [2.02, 2.16, 2.16, 2.17, 2.17, 2.4], "Al": [2.33, 2.33, 2.41]}, "largest_move_of_a_host_atom_Å": 0.89, "the_cell's_moment_μB": 2, "moment_on_the_guest_μB": 1.73, "highest_filled_orbital": {"eV": -0.22, "percent_on_the_guest": 3}, "lowest_empty_orbital": {"eV": 6.0, "percent_on_the_guest": 1}}, "+1": {"nearest_atoms_Å": {"N": [1.89, 2.13, 2.13], "Al": [2.12]}, "largest_move_of_a_host_atom_Å": 1.03, "the_cell's_moment_μB": 1, "moment_on_the_guest_μB": 0.95, "highest_filled_orbital": {"eV": 0.53, "percent_on_the_guest": 44}, "lowest_empty_orbital": {"eV": 6.04, "percent_on_the_guest": 2}}, "0": {"nearest_atoms_Å": {"N": [1.95, 1.97, 1.97], "Al": [2.18, 2.18, 2.2]}, "largest_move_of_a_host_atom_Å": 0.14, "the_cell's_moment_μB": 0, "highest_filled_orbital": {"eV": 1.31, "percent_on_the_guest": 57}, "lowest_empty_orbital": {"eV": 6.19, "percent_on_the_guest": 4}}}}}, "structure": {"host": {"relaxed_in": "r²SCAN", "relaxed_by": "our DFT code", "cell": {"a": 10.17, "b": 6.315, "c": 7.464, "beta": 132.77}, "sites": [["In", "2a", 0, 0, 0], ["Al", "2a", 0.0872, 0, 0.6678], ["Al", "2a", 0.5008, 0, 0.0076], ["Al", "2a", 0.5767, 0, 0.6676], ["Al", "4b", 0.2497, 0.2528, 0.5039], ["Al", "4b", 0.3373, 0.2498, 0.1753], ["N", "2a", 0.2086, 0, 0.0022], ["N", "2a", 0.277, 0, 0.6695], ["N", "2a", 0.6919, 0, 0.0059], ["N", "2a", 0.7506, 0, 0.6437], ["N", "4b", 0.0273, 0.2674, 0.1858], ["N", "4b", 0.439, 0.2528, 0.5054]], "starting_structure": "an ordered model of a disordered alloy, made by putting other elements into a structure from the Materials Project or the Crystallography Open Database and relaxing it with the learned potential PET-OMat"}, "defect_in_r²SCAN": {"supercell_vectors_Å": [[-5.07, 6.315, 5.478], [5.07, 6.315, -5.478], [-5.1, 6.315, -5.481]], "the_16_nearest_atoms_from_the_guest_by_charge_Å": {"+2": [["N", 1.36, 0.0, -1.48], ["N", -1.48, -1.46, -0.53], ["N", -1.48, 1.47, -0.52], ["N", 1.07, -1.53, 1.15], ["N", 1.07, 1.53, 1.15], ["Al", -0.9, -1.7, 1.28], ["Al", -0.89, 1.7, 1.28], ["Al", -1.64, 0.0, -1.68], ["N", -1.46, 0.0, 1.9], ["Al", 1.88, -1.62, -0.64], ["Al", 1.88, 1.63, -0.64], ["Al", 1.83, 0.0, 2.12], ["In", -0.78, 3.15, -1.58], ["In", -0.78, -3.15, -1.58], ["N", 1.32, -3.15, -1.56], ["N", 1.32, 3.15, -1.56]], "+1": [["N", 1.64, 0.0, -0.85], ["Al", -1.79, 0.0, -1.07], ["N", -1.53, -1.44, 0.14], ["N", -1.53, 1.44, 0.14], ["Al", 1.92, -1.65, 0.09], ["Al", 1.92, 1.65, 0.09], ["Al", -0.81, -1.56, 1.89], ["Al", -0.81, 1.56, 1.89], ["N", 1.14, -1.56, 1.87], ["N", 1.14, 1.56, 1.86], ["N", -1.49, 0.0, 2.65], ["Al", 1.76, 0.0, -2.73], ["N", -1.55, 0.0, -2.88], ["Al", 1.82, 0.0, 2.77], ["In", -0.76, -3.11, -0.89], ["In", -0.76, 3.11, -0.89]], "0": [["N", 0.32, 1.68, 0.93], ["N", 0.54, -1.66, 0.9], ["N", 0.28, -0.01, -1.96], ["Al", 0.99, -0.03, 1.94], ["Al", 0.92, 1.68, -1.05], ["Al", 1.02, -1.68, -1.01], ["In", -1.67, -1.58, 0.86], ["Al", -1.68, 1.57, 0.9], ["Al", -1.67, -0.02, -1.86], ["N", -2.25, 1.6, -0.97], ["N", -2.33, 0.11, 1.91], ["N", -2.39, -1.6, -1.12], ["N", 2.78, 1.59, -1.12], ["N", 2.85, -0.12, 1.9], ["N", 2.91, -1.59, -0.97], ["N", 0.28, 0.01, 3.67]]}}}, "notes": {"on all the methods": ["Charges from +4 to −2 were calculated, in a supercell of 64 atoms whose images lie 9.8 Å apart. There, at one mean-value k-point, away from Γ, VASP relaxed 194 defect structures with PBEsol, and then, with r²SCAN, the best at each charge that the defect held. A relaxation stops, often at its first step in the second functional, once it is predicted to gain under 4 meV more in the first or 8 meV in the second (16 after its first step), and that gain is counted. One that runs out of steps may have up to 50 meV left. The size correction (after Kumagai and Oba) uses a static permittivity of 8.3 to 9.5 by axis. Of the structures in PBEsol, 72 began from random places, at charges of +4, +3, +2, +1, 0 and −1, and five of these came to no usable end. Where PBEsol left other forms near the best there, the lowest few were relaxed in r²SCAN too. Last, eight in PBEsol began from the best structure of a nearby charge. That stage, with its finds carried to nearby charges, lowered the first supercell's own state by 0.22 eV at +2 and 0.46 eV at +1.", "Only its likeliest places and some random ones were calculated, so a lower one may have been missed.", "A guest that takes a host atom's site, and leaves that atom between the others, can count as this defect too, but the search often misses such forms. The values aren't compared with those of the two as separate defects, which may cost less.", "Only the nearest neighbours are listed, so longer bonds may be left out.", "Every value leaves out spin–orbit coupling, which in r²SCAN hardly changes the host's gap.", "The host was relaxed with its symmetry kept. On a coarser k-mesh that both codes took, VASP's gap with the supercell's PAW files differs from our DFT code's in HSE06 by −0.011 eV (−0.2%), and in DD-RSH-CAM by −0.041 eV (−0.8%). The conduction-band bottom is set by our DFT code's gap, so depths below it from VASP's cells would change by as much against VASP's own.", "DD-RSH-CAM's share of exact exchange comes from the electronic permittivity in r²SCAN, and wasn't made self-consistent. Fitted to the screening in the random-phase approximation on r²SCAN's bands, its inverse range is 1.43 Å⁻¹.", "The search can still miss a lower structure. In 91 settled defects of a random sample, twelve further random starting structures at each charge that they held lowered the least energy at some Fermi level by over 0.1 eV in 11, in r²SCAN's first supercell. The median of those falls was 0.4 eV (17% of the gap), and the largest 1.9 eV. Counting unstable charges too, 27 of 424 states fell by over 0.1 eV. This record's values include no such further random structures.", "At a charge of +2 and +1, the stage with random starts replaced the search's earlier state, for a gain of under 0.5 eV. That earlier state didn't go on to any larger supercell or hybrid, where it could be the lower. ", "To scale any error here, 0.1 eV is 2.2% of this crystal's gap in HSE06. The tests and other runs of ours that the methods' notes cite mostly used earlier builds of the programs."], "on r²SCAN": ["Aligned by the mean electrostatic potential, HSE06's valence-band top lies 0.63 eV below r²SCAN's, and its conduction-band bottom 0.09 eV above r²SCAN's, whose gap is 3.81 eV with the supercell's settings. Unless it is said below, a deep level stays put while those edges move, so its depth changes by that edge's shift.", "With r²SCAN, VASP also relaxed the states that are stable or nearly so in a larger supercell, of 128 atoms whose images lie 12.0 Å apart, and corrected them likewise. That changed their energies by −0.01 eV at +3, 0.00 eV at +2, +0.09 eV at +1 and −0.02 eV at 0. The results include those changes, while the structures and the relaxation that follows a capture are the first cell's. Any other charge takes the change of the nearest one that was repeated. Counting from the valence-band top, the first cell alone gave (+2/+1) at 1.83 eV; (+1/0) at 2.78 eV. A still larger cell might move (+1/0) by up to as much again, either way.", "No negative state was found to be stable in the gap (though the crossing (0/−1) lies only 0.40 eV inside the conduction band).", "At a charge of +2, with two unpaired electrons and 75% of the atoms' spin on one Ni, it has 6 N at 2.01 to 2.40 Å and 3 Al at 2.31 to 2.35 Å, and one Al atom has moved 0.8 Å away from it. At a charge of +1, with one unpaired electron and 83% of the atoms' spin on one Ni, it has 3 N at 1.84 to 2.11 Å and 1 Al at 2.09 Å, and one Al atom has moved 1.0 Å away from it. At a charge of 0, it has 3 N at 1.95 to 1.98 Å and 3 Al at 2.18 to 2.21 Å.", "At a charge of +4 it or the atoms near it can rearrange, but the best such structure that was found misses being stable by 0.52 eV where it comes nearest: it has 6 N at 1.93 to 2.18 Å and 3 Al at 2.23 to 2.26 Å.", "By these energies the crystal can't form from N₂ at 1000 K and 1 bar (−1.03 eV for N), so, of the growths that its competing phases allow, the one that needs the least of that gas is taken, whether or not it is the best. These energies put the crystal 45 meV per atom above its competing phases of other formulas, so it is taken as level with them, which narrows the chemical potentials' range or fixes them. From its element at 0 K, whatever else that would form, it costs 0.60 eV less.", "At a charge of +2 the defect can capture an electron from the conduction-band bottom, which frees 2.61 eV. The atoms then move, by 5.7 amu^½ Å in mass-weighted distance, and give 1.09 eV to phonons, so the emission peaks at 1.51 eV. Of that relaxation, 0.20 eV is the correction for the cell's size, mostly for the ions' polarisation beyond it. The motion and its forces are only those within the cell. By the forces that set off that motion, the phonons' mean energy is 57 meV. That makes the band 0.59 eV wide at half its height in the cold, and 0.66 eV at 300 K. The two states' parabolas cross 0.52 eV up, which is the classical barrier to capture without light. Any error in HSE06's gap passes into these energies. Stiff modes rule the phonons' mean energy, and far softer ones the atoms' motion, so that Huang–Rhys factor can't be trusted. This isn't the light of a transition within Ni's own d or f shells, which wasn't calculated. In our tests of an earlier version of this method in GaN, emission peaks were 0.15 to 0.9 eV too low, or 4 to 26% of its gap.", "Where Ni has a partly filled d or f shell, its levels are less sure, since r²SCAN misplaces such a shell.", "The size correction reaches 4.4 eV in the first supercell, so the energy at a charge of +4 and +3 is less sure. HSE06 often makes so wide a gap too narrow, by a few tenths of an eV or, in the widest, by over 2 eV, so levels may lie further from one edge or both than is given, and one just inside the true gap may be missed. The edges' error also passes into the formation energies of charged states, and of those with a shallow or localised carrier.", "The chemical potentials rest on energies at 0 K in r²SCAN, by our DFT code, of the elements, the host and any competing phases, each relaxed within its symmetry and searched for lower magnetic states in small cells. Those phases were picked from lists of known and predicted crystals by earlier calculations and learned potentials' estimates, so one may have been missed. Unmeasured cells that seem to be only the host with a little of the guest weren't counted.", "The potentials depend on a compound of which our lists have no measured structure. If it isn't really so stable, the defect would usually cost less."], "on HSE06": ["Our DFT code then relaxed the perfect cell and seven of the defect's structures in HSE06, on the same lattice. The perfect cell's atoms moved by up to 0.01 Å, which gained 0.01 eV, and the defect's structures were given the same moves beforehand. The valence-band top and the gap of 4.54 eV are HSE06's by our DFT code for the crystal's own cell, whose atoms were relaxed likewise, but on a k-mesh and with its symmetry kept. That widened the gap by 0.01 eV.", "At each structure's end our DFT code searched for a lower electronic state, with the net spin free. The atoms were held in that search, so it can miss a state that is lower only once they have moved. For the states that count it found none more than 0.03 eV lower.", "With r²SCAN, VASP also relaxed the states that are stable or nearly so in a larger supercell, of 128 atoms whose images lie 12.0 Å apart, and corrected them likewise. That changed their energies by −0.01 eV at +3, 0.00 eV at +2, +0.09 eV at +1 and −0.02 eV at 0. HSE06 wasn't run in that cell, and its energies at those charges are given the same changes. A still larger cell might move a level by up to as much again, either way. Any other charge takes the change of the nearest one that was repeated.", "As the Fermi level rises through the gap, the defect's charge goes from +2 to +1, then 0. (+2/+1) lies 1.84 eV above the valence-band top and 2.70 eV below the conduction-band bottom. (+1/0) lies 2.99 eV above the valence-band top and 1.55 eV below the conduction-band bottom. No negative state was found to be stable in the gap (though the crossing (0/−1) lies only 0.45 eV inside the conduction band).", "Counting from the valence-band top, the study from r²SCAN's energies, in HSE06's gap of 4.53 eV on r²SCAN's structure, has (+2/+1) at 1.92 eV; (+1/0) at 2.67 eV.", "At a charge of +2, with two unpaired electrons and 76% of the atoms' spin on one Ni, it has 6 N at 2.01 to 2.40 Å and 3 Al at 2.32 to 2.38 Å, and one Al atom has moved 0.8 Å away from it. At a charge of +1, with one unpaired electron and 84% of the atoms' spin on one Ni, it has 3 N at 1.85 to 2.11 Å and 1 Al at 2.12 Å, and one Al atom has moved 1.0 Å away from it. At a charge of 0, it has 3 N at 1.94 to 1.97 Å and 3 Al at 2.19 to 2.22 Å.", "At a charge of −2 it can rearrange, but the best such structure that was found misses being stable by 0.67 eV where it comes nearest: it has 3 N at 2.02 to 2.13 Å, 5 Al at 2.17 to 2.41 Å and 1 In at 2.32 Å.", "The defect's own relaxation in HSE06 gained 0.03 eV at +4, 0.02 eV at +3, 0.01 eV at +2, 0.01 eV at +1, 0.01 eV at 0, 0.01 eV at −1 and 0.02 eV at −2.", "At a charge of +2 the defect can capture an electron from the conduction-band bottom, which frees 2.70 eV. The atoms then move, by 5.7 amu^½ Å in mass-weighted distance, and give 1.06 eV to phonons, so the emission peaks at 1.64 eV. Of that relaxation, 0.20 eV is the correction for the cell's size, mostly for the ions' polarisation beyond it. The motion and its forces are only those within the cell. By the forces that set off that motion, the phonons' mean energy is 63 meV. That makes the band 0.61 eV wide at half its height in the cold, and 0.67 eV at 300 K. The two states' parabolas cross 0.63 eV up, which is the classical barrier to capture without light. Any error in HSE06's gap passes into these energies. Stiff modes rule the phonons' mean energy, and far softer ones the atoms' motion, so that Huang–Rhys factor can't be trusted. This isn't the light of a transition within Ni's own d or f shells, which wasn't calculated. This hybrid's light, as it's calculated here, wasn't checked against measurement.", "Where Ni has a partly filled d or f shell, its levels are less sure, since its starting structures and spins come from semilocal functionals, and a hybrid too can misplace such a shell.", "HSE06 often makes so wide a gap too narrow, by a few tenths of an eV or, in the widest, by over 2 eV, so levels may lie further from one edge or both than is given, and one just inside the true gap may be missed."], "on DD-RSH-CAM": ["Our DFT code then relaxed the perfect cell and seven of the defect's structures in DD-RSH-CAM, on the same lattice. The perfect cell's atoms moved by up to 0.01 Å, which gained 0.01 eV, and the defect's structures were given the same moves beforehand. The valence-band top and the gap of 5.22 eV are DD-RSH-CAM's by our DFT code for the crystal's own cell, whose atoms were relaxed likewise, but on a k-mesh and with its symmetry kept. That widened the gap by 0.01 eV. DD-RSH-CAM's share of exact exchange falls from 100% at short range to 22% at long range, which is the inverse of the crystal's electronic permittivity, and is half way between at 0.3 Å.", "At each structure's end our DFT code searched for a lower electronic state, with the net spin free. The atoms were held in that search, so it can miss a state that is lower only once they have moved. At a charge of +4 the state that counts is that search's, with opposed moments and no net spin, and lies 0.78 eV below the state with no net spin from which the search began, which is part of its gain on relaxing.", "With r²SCAN, VASP also relaxed the states that are stable or nearly so in a larger supercell, of 128 atoms whose images lie 12.0 Å apart, and corrected them likewise. That changed their energies by −0.01 eV at +3, 0.00 eV at +2, +0.09 eV at +1 and −0.02 eV at 0. DD-RSH-CAM wasn't run in that cell, and its energies at those charges are given the same changes. A still larger cell might move a level by up to as much again, either way. Any other charge takes the change of the nearest one that was repeated.", "As the Fermi level rises through the gap, the defect's charge goes from +2 to +1, then 0. (+2/+1) lies 3.26 eV above the valence-band top and 1.96 eV below the conduction-band bottom. (+1/0) lies 4.91 eV above the valence-band top and 0.31 eV below the conduction-band bottom. No negative state was found to be stable in the gap (though the crossing (0/−1) lies only 0.41 eV inside the conduction band).", "Counting from the valence-band top, the study from r²SCAN's energies, in HSE06's gap of 4.5 eV, has (+2/+1) at 1.92 eV; (+1/0) at 2.67 eV. That puts (+2/+1) 2.61 eV and (+1/0) 1.86 eV below HSE06's conduction-band bottom.", "At a charge of +2, with two unpaired electrons and 86% of the atoms' spin on one Ni, it has 6 N at 2.02 to 2.40 Å and 3 Al at 2.33 to 2.41 Å, and one Al atom has moved 0.9 Å away from it. At a charge of +1, with one unpaired electron and 90% of the atoms' spin on one Ni, it has 3 N at 1.89 to 2.13 Å and 1 Al at 2.12 Å, and one Al atom has moved 1.0 Å away from it. At a charge of 0, it has 3 N at 1.95 to 1.97 Å and 3 Al at 2.18 to 2.20 Å.", "At a charge of −2 it can rearrange, but the best such structure that was found misses being stable by 0.57 eV where it comes nearest: it has 3 N at 2.01 to 2.16 Å, 5 Al at 2.16 to 2.41 Å and 1 In at 2.33 Å.", "The defect's own relaxation in DD-RSH-CAM gained 0.88 eV at +4, 0.10 eV at +3, 0.05 eV at +2, 0.04 eV at +1, 0.02 eV at 0, 0.02 eV at −1 and 0.04 eV at −2.", "At a charge of +1 the defect can capture a hole from the valence-band top, which frees 3.26 eV. The atoms then move, by 5.4 amu^½ Å in mass-weighted distance, and give 1.69 eV to phonons, so the emission peaks at 1.57 eV. Of that relaxation, 0.32 eV is the correction for the cell's size, mostly for the ions' polarisation beyond it. The motion and its forces are only those within the cell. By the forces that set off that motion, the phonons' mean energy is 51 meV, and so the Huang–Rhys factor is 33. That makes the band 0.69 eV wide at half its height in the cold, and 0.79 eV at 300 K. The two states' parabolas cross 0.36 eV up, which is the classical barrier to capture without light. Any error in DD-RSH-CAM's gap passes into these energies. Stiff modes rule the phonons' mean energy, so the Huang–Rhys factor is a lower bound. This isn't the light of a transition within Ni's own d or f shells, which wasn't calculated. This hybrid's light, as it's calculated here, wasn't checked against measurement.", "Where Ni has a partly filled d or f shell, its levels are less sure, since its starting structures and spins come from semilocal functionals, and a hybrid too can misplace such a shell."]}, "run_times": ["HSE06 single point, with a search for lower states, in our DFT code, 2 runs (64 to 65 atoms): 89 to 358 s each on 8 vCPUs (AMD EPYC, Intel Xeon).", "HSE06 relaxation, with a search for lower states, in our DFT code, 8 runs (64 to 65 atoms): 68 to 1,156 s each on 8 vCPUs (AMD EPYC, Intel Xeon).", "HSE06 band edges of the host in our DFT code (16 atoms): 20 s on 16 vCPUs (AMD EPYC).", "HSE06 relaxation of the host's own cell in our DFT code (16 atoms): 82 s on 8 vCPUs (Intel Xeon).", "HSE06 band edges of the host in our DFT code (16 atoms): 69 s on 8 vCPUs (Intel Xeon).", "DD-RSH-CAM single point, with a search for lower states, in our DFT code, 2 runs (64 to 65 atoms): 201 to 735 s each on 8 vCPUs (AMD EPYC, Intel Xeon).", "DD-RSH-CAM relaxation, with a search for lower states, in our DFT code, 8 runs (64 to 65 atoms): 85 to 3,405 s each on 8 vCPUs (AMD EPYC, Intel Xeon).", "DD-RSH-CAM band edges of the host in our DFT code (16 atoms): 29 s on 16 vCPUs (AMD EPYC).", "DD-RSH-CAM relaxation of the host's own cell in our DFT code (16 atoms): 123 s on 8 vCPUs (Intel Xeon).", "DD-RSH-CAM band edges of the host in our DFT code (16 atoms): 55 s on 8 vCPUs (Intel Xeon).", "HSE06 single point of a reference in our DFT code (1 atoms): 205 s on 8 vCPUs (Intel Xeon).", "r²SCAN single point, with a search for lower states, in our DFT code, 4 runs (64 to 65 atoms): 17 to 41 s each on 8 vCPUs (AMD EPYC).", "r²SCAN single point of a reference in our DFT code (1 atoms): 12 s on 8 vCPUs (Intel Xeon).", "G₀W₀ of the host in our DFT code (16 atoms): 14 s on 16 vCPUs (AMD EPYC).", "G₀W₀ of a doped supercell in our DFT code (65 atoms): 81 s on 16 vCPUs (Intel Xeon)."]}